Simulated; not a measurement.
{"formula": "SrLa2S2F4", "space_group": "I4/mmm", "property": "electronic permittivity and Born charges", "method": {"name": "HSE06 perturbation theory, with the ions held, on the structure from r²SCAN", "program": "dft", "known_error": "In our tests of HSE06 on 19 crystals without moments, the electronic permittivity was typically 2% from the measured one, and at worst 35% too low."}, "notes": ["The indices and the reflectance, at normal incidence, hold well below the gap and above the vibrations, and the polarisability is by Clausius and Mossotti's relation. A single permittivity is a mean over directions, and the single index and the reflectance follow from the mean electronic permittivity. The principal indices are listed lowest first, and the birefringence is their spread.", "Tensors have x along a and y in the plane of a and b, and a Born tensor is that of the atom at its site's listed position, with a row for each direction of the field.", "The structure's stability wasn't tested in HSE06.", "The remaining notes are on the crystal's structure and ground state.", "The gap in r²SCAN is typically 20 to 30% too narrow, by our tests."], "caution": "Some of these results are doubtful; see the notes after them.", "values": {"electronic_permittivity": 3.97, "refractive_index": 1.99, "principal_refractive_indices": [1.813, 2.076, 2.076], "birefringence": 0.263, "reflectance_below_the_gap": 0.11, "electronic_polarisability_Å3_per_formula_unit": 19.3, "electronic_permittivity_tensor": [[4.31, 0, 0], [0, 4.31, 0], [0, 0, 3.29]], "born_charges_e": [{"site": "Sr", "mean": 2.84, "tensor": [[2.35, 0, 0], [0, 2.35, 0], [0, 0, 3.84]]}, {"site": "La", "mean": 3.82, "tensor": [[4.22, 0, 0], [0, 4.22, 0], [0, 0, 3.02]]}, {"site": "S", "mean": -2.27, "tensor": [[-2.77, 0, 0], [0, -2.77, 0], [0, 0, -1.28]]}, {"site": "F", "mean": -1.48, "tensor": [[-1.31, 0, 0], [0, -1.31, 0], [0, 0, -1.83]]}]}, "structure": {"cell": {"a": 4.062, "c": 19.747}, "sites": [["Sr", "2a", 0, 0, 0], ["La", "4e", 0, 0, 0.345], ["S", "4e", 0, 0, 0.1966], ["F", "8g", 0, 0.5, 0.0726]], "relaxed_in": "r²SCAN", "starting_structure": "a calculated one, made by putting other elements into a structure from the Materials Project or the Crystallography Open Database and relaxing it with the learned potential PET-OMat"}, "ground_state": {"method": "r²SCAN", "program": "dft", "energy_above_hull_meV_per_atom": 1, "magnetic_order": "none"}, "notes_on_the_results": {"notes": ["Those differ slightly, which adds to the error of any difference between the runs, and can by itself fail a check.", "The field's k-mesh was a little too coarse. So HSE06's response is corrected by two thirds of the change that r²SCAN shows from that mesh to a converged one, since HSE06's electronic permittivity changed by about that share in our tests. Uncorrected, the mean electronic permittivity is 3.93."]}, "run_times": {"this_property": ["HSE06 single point (9 atoms, 25 k-points): 8 s on 16 vCPUs (AMD EPYC).", "HSE06 DFPT permittivity and Born charges with their ground state (9 atoms, 25 k-points): 2.9 min on 16 vCPUs (AMD EPYC).", "r²SCAN DFPT permittivity and Born charges with their ground state (9 atoms, 25 k-points): 38 s on 4 vCPUs (AMD EPYC).", "r²SCAN DFPT permittivity and Born charges with their ground state (9 atoms, 100 k-points, further k-points of its own for the field's response): 11 s on 16 vCPUs (AMD EPYC).", "Together these used 53 vCPU-minutes."]}}